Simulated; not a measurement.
{"material": "amorphous SiO₂/largely crystalline HfO₂ with an oxide layer of 50% Ca and 50% Sc", "family": "dipole layers between amorphous silica and largely crystalline hafnia", "design": {"dopant": "Sc", "codopant": "Ca", "share": 50}, "added_cations_1e14_per_cm2": {"Ca": 3.63, "Sc": 3.63}, "method": "Learned potentials made this structure. NEP89 quenched the two films, and PET-MAD relaxed them, and then, with every mass set to 25 u, melted the middle of the stack at 5000 K, held it at 3200 K for 4.5 ps, cooled it to 1400 K in 9 ps and then to 100 K, and relaxed it. r²SCAN at 500 eV (PAW, Γ point, dipole correction) then relaxed it for up to 12 steps, towards 0.12 eV/Å. Atoms tagged 0 stayed where the potentials put them, and those tagged 2 moved as one body. The undoped stacks' and crystalline oxides' values were calculated beforehand in the DFT code, with the same PAW files. A threshold shift is the vacuum step of a blank, which is the same stack with a layer of HfO₂, less this stack's.", "check_against_measurements": "This method missed its check: for six elements, differences between mean shifts were 0.32 V off, where 0.25 was allowed and predicting no change gives 0.44. That supports a large change's direction, and not its size. The other quantities are unchecked. No measured shift was compared for Ca. Measured with Sc alone, in other stacks: −0.05 V for a whole film of its oxide, with fixed charge taken out (Adachi et al., ECS Transactions 11(4), 157, 2007).", "limits": "There is no silicon channel, gate metal or fixed charge, and the layer was put at the interface by hand. The potentials have no explicit long-range electrostatics. PET-MAD's energies favour large dipoles more than r²SCAN's do, so it probably exaggerates differences between layers. The slab's free faces can set its gap. The melt's height is fixed by an assumed volume for each oxide, which the added thickness mostly repeats.", "note": "This is one small glass. Its step scatters from glass to glass by 0.6 to 1.2 V, depending on the layer, so only the mean of many is a prediction. A state's shares are as the DFT code divides it among the atoms, and another division would give other shares.", "zero_of_the_shifts": "The blank only adds HfO₂ to HfO₂, which should shift nothing, yet its vacuum step lies 0.26 ± 0.05 V from that of the stack with no layer, for an unknown cause. So the zero of these shifts is unsure by about that much, and those from the blank were mostly more negative than the measured ones.", "threshold_shift_of_all_cells_V": {"mean": -0.496, "standard_error": 0.076, "cells": 128, "mean_from_the_stack_with_no_layer": -0.231}, "r2SCAN": {"vacuum_step_hafnia_less_silica_eV": 0.016, "slab_gap_eV": 3.96, "highest_filled_state_shares": {"O": 0.95, "Si": 0.0, "Hf": 0.04, "Sc": 0.0, "Ca": 0.0}, "lowest_empty_state_shares": {"O": 0.63, "Si": 0.15, "Hf": 0.02, "Sc": 0.08, "Ca": 0.11}, "threshold_shift_V": -1.516, "largest_force_left_eV_per_angstrom": 0.092, "dopants": {"Ca": {"effective_coordination_number": 4.34, "oxygen_bond_angstrom": 2.355, "share_of_its_oxygens_on_Si": 0.71, "share_of_its_oxygens_on_Hf": 0.57}, "Sc": {"effective_coordination_number": 4.82, "oxygen_bond_angstrom": 2.043, "share_of_its_oxygens_on_Si": 0.28, "share_of_its_oxygens_on_Hf": 0.78}}, "Si_O_Si_bridges": 42, "oxygens_on_one_Si": 12, "O_O_bonds": 0}, "structure_from_the_learned_potentials": {"cell_angstrom": [10.5, 10.5, 29.0], "elements": "O Si O O O O Si O O O Si O O O Si O O Si O Si O Si O O O Si O Si Si O Si Si O O O O Si O O O O O Si O O O O O Si Si Si Si O O O O O O O O Si O O Si Si Si O O Si O Si O O Hf O Hf Hf Hf Hf O Hf O Hf Hf O O Hf O Hf O Hf O Hf O O Hf O O O Hf O Hf O O O O O O O O O O Hf O O O O O O O O O O O Hf Hf Hf O Hf O O Hf O O O O Hf O Hf O Hf O O O Sc Ca O O O O O Ca O Sc Sc Sc Ca O O O Ca O", "tags": "010100001001101001000101011101000010001111011110110101011011111010010011112211221221121212112222111112212221122121222111122212211112121112222121111111111111111111", "positions_angstrom": [[2.121, 7.28, 5.451], [6.338, 9.399, 10.028], [10.264, 1.556, 8.186], [4.71, 7.615, 13.34], [2.691, 8.242, 7.941], [8.355, 8.876, 7.006], [4.831, 10.38, 6.335], [0.05, 10.174, 6.225], [4.682, 3.223, 14.331], [6.27, 8.581, 8.574], [0.687, 0.964, 6.962], [1.291, 0.566, 11.864], [1.457, 2.524, 10.103], [10.127, 7.461, 5.822], [0.958, 9.758, 12.754], [0.096, 8.623, 8.238], [5.405, 4.219, 6.601], [5.988, 4.915, 10.141], [1.073, 3.748, 7.791], [0.381, 2.865, 8.945], [3.674, 9.359, 5.756], [8.532, 3.76, 10.738], [3.021, 3.514, 5.928], [7.599, 8.465, 13.275], [0.8, 4.905, 5.467], [8.363, 1.091, 14.671], [3.901, 0.631, 13.794], [4.323, 2.082, 13.218], [0.868, 6.426, 6.035], [5.519, 3.367, 10.373], [1.425, 3.586, 6.216], [3.498, 0.993, 8.558], [4.831, 1.484, 5.861], [4.603, 10.494, 7.927], [7.8, 9.336, 10.836], [6.742, 6.724, 6.844], [9.913, 8.779, 6.776], [4.023, 2.496, 8.16], [3.305, 0.772, 10.138], [0.916, 6.156, 12.525], [5.672, 1.717, 12.332], [5.275, 8.571, 10.958], [6.857, 8.356, 7.088], [3.357, 6.612, 11.35], [1.998, 8.552, 12.348], [9.786, 3.713, 9.742], [5.824, 5.981, 11.407], [1.055, 6.288, 7.654], [1.846, 7.122, 11.587], [4.802, 7.233, 11.788], [1.317, 7.613, 8.544], [8.384, 9.539, 12.385], [0.813, 2.128, 5.813], [9.98, 9.127, 12.316], [2.126, 0.716, 7.705], [3.146, 2.513, 12.146], [8.709, 4.341, 12.213], [6.137, 9.443, 6.092], [6.062, 0.526, 10.027], [1.203, 7.274, 10.117], [2.287, 1.602, 11.122], [1.158, 7.278, 14.909], [7.299, 4.198, 16.518], [5.452, 5.758, 7.214], [6.237, 1.945, 10.843], [3.242, 7.932, 6.423], [4.287, 6.706, 6.608], [3.813, 5.99, 15.803], [4.372, 2.923, 6.616], [5.309, 5.519, 8.821], [0.479, 6.009, 14.164], [8.337, 0.48, 13.13], [3.923, 1.763, 19.234], [7.889, 5.432, 18.029], [2.587, 3.273, 21.528], [4.337, 4.687, 22.014], [4.189, 5.749, 17.951], [9.713, 3.094, 19.419], [4.336, 9.934, 22.027], [6.091, 5.799, 21.733], [6.084, 8.085, 19.444], [9.586, 3.27, 21.532], [0.836, 4.685, 22.014], [2.593, 8.347, 19.398], [7.861, 7.03, 19.595], [2.586, 0.547, 21.731], [9.547, 8.11, 19.484], [4.336, 8.561, 23.499], [0.657, 0.337, 18.419], [7.833, 3.312, 23.486], [2.672, 0.448, 15.517], [4.387, 9.586, 19.908], [9.588, 2.019, 23.116], [2.586, 8.521, 21.544], [4.333, 3.315, 23.484], [0.838, 9.933, 22.027], [4.336, 1.191, 16.419], [2.132, 4.158, 17.532], [1.015, 1.979, 19.467], [0.809, 5.669, 18.187], [6.529, 1.466, 17.855], [7.839, 4.685, 22.017], [0.836, 6.119, 23.544], [7.89, 9.637, 19.809], [4.337, 0.876, 23.544], [6.084, 3.275, 21.53], [6.084, 8.522, 21.544], [0.787, 4.492, 19.859], [9.245, 1.358, 18.53], [0.837, 0.875, 23.546], [0.84, 3.314, 23.484], [6.104, 6.4, 17.916], [2.587, 7.266, 23.123], [2.425, 6.892, 17.839], [7.842, 6.119, 23.547], [9.586, 0.542, 21.736], [6.089, 0.548, 21.733], [9.94, 4.04, 17.611], [4.594, 3.919, 17.079], [6.174, 9.298, 17.834], [0.796, 9.575, 19.97], [9.588, 5.797, 21.729], [9.585, 8.519, 21.542], [4.337, 6.12, 23.543], [7.852, 10.486, 17.915], [7.835, 9.933, 22.029], [6.087, 2.023, 23.114], [8.082, 4.316, 19.661], [2.731, 3.194, 19.4], [0.932, 0.986, 16.584], [3.752, 9.168, 15.516], [2.588, 2.024, 23.113], [9.718, 9.338, 17.824], [2.586, 5.799, 21.728], [9.368, 6.178, 14.236], [2.514, 9.88, 17.985], [5.884, 2.63, 16.382], [7.837, 0.874, 23.549], [9.588, 7.265, 23.123], [0.837, 8.56, 23.499], [6.089, 7.268, 23.125], [4.285, 7.191, 19.48], [7.832, 8.559, 23.5], [8.331, 10.379, 15.77], [4.575, 0.279, 18.247], [5.585, 9.591, 14.224], [4.033, 4.668, 19.722], [7.6, 4.897, 9.977], [9.51, 2.224, 14.842], [6.984, 1.921, 14.801], [9.549, 6.651, 17.664], [9.91, 8.574, 15.618], [1.013, 4.671, 14.893], [3.21, 4.089, 15.536], [0.526, 2.887, 15.985], [3.197, 7.515, 14.802], [8.244, 4.087, 14.43], [1.044, 10.024, 14.329], [0.784, 7.112, 19.656], [2.221, 2.404, 15.049], [8.514, 6.59, 12.164], [7.817, 2.297, 10.756]]}, "structure_after_r2SCAN": {"cell_angstrom": [10.5, 10.5, 29.0], "elements": "O Si O O O O Si O O O Si O O O Si O O Si O Si O Si O O O Si O Si Si O Si Si O O O O Si O O O O O Si O O O O O Si Si Si Si O O O O O O O O Si O O Si Si Si O O Si O Si O O Hf O Hf Hf Hf Hf O Hf O Hf Hf O O Hf O Hf O Hf O Hf O O Hf O O O Hf O Hf O O O O O O O O O O Hf O O O O O O O O O O O Hf Hf Hf O Hf O O Hf O O O O Hf O Hf O Hf O O O Sc Ca O O O O O Ca O Sc Sc Sc Ca O O O Ca O", "tags": "010100001001101001000101011101000010001111011110110101011011111010010011112211221221121212112222111112212221122121222111122212211112121112222121111111111111111111", "positions_angstrom": [[2.121, 7.28, 5.451], [6.364, 9.374, 10.011], [10.264, 1.556, 8.186], [4.808, 7.496, 13.297], [2.691, 8.242, 7.941], [8.355, 8.876, 7.006], [4.831, 10.38, 6.335], [0.05, 10.174, 6.225], [4.76, 2.98, 14.236], [6.27, 8.581, 8.574], [0.687, 0.964, 6.962], [1.278, 0.442, 11.78], [1.451, 2.468, 10.09], [10.127, 7.461, 5.822], [0.997, 9.6, 12.638], [0.096, 8.623, 8.238], [5.405, 4.219, 6.601], [6.014, 4.87, 10.103], [1.073, 3.748, 7.791], [0.381, 2.865, 8.945], [3.674, 9.359, 5.756], [8.525, 3.722, 10.656], [3.021, 3.514, 5.928], [7.694, 8.371, 13.177], [0.8, 4.905, 5.467], [8.447, 0.928, 14.495], [3.927, 0.384, 13.62], [4.344, 1.865, 13.125], [0.868, 6.426, 6.035], [5.543, 3.328, 10.344], [1.425, 3.586, 6.216], [3.498, 0.993, 8.558], [4.831, 1.484, 5.861], [4.603, 10.494, 7.927], [7.849, 9.269, 10.735], [6.742, 6.724, 6.844], [9.913, 8.779, 6.776], [4.023, 2.496, 8.16], [3.311, 0.715, 10.117], [1.034, 6.0, 12.414], [5.696, 1.584, 12.226], [5.315, 8.54, 10.943], [6.857, 8.356, 7.088], [3.455, 6.532, 11.251], [2.086, 8.441, 12.253], [9.819, 3.747, 9.724], [5.922, 5.942, 11.36], [1.055, 6.288, 7.654], [1.938, 7.009, 11.511], [4.88, 7.177, 11.741], [1.317, 7.613, 8.544], [8.47, 9.428, 12.259], [0.813, 2.128, 5.813], [10.047, 8.928, 12.156], [2.126, 0.716, 7.705], [3.151, 2.401, 12.117], [8.672, 4.298, 12.128], [6.137, 9.443, 6.092], [6.105, 0.49, 9.939], [1.226, 7.21, 10.085], [2.271, 1.518, 11.097], [1.256, 7.077, 14.805], [7.312, 3.97, 16.327], [5.452, 5.758, 7.214], [6.27, 1.893, 10.771], [3.242, 7.932, 6.423], [4.287, 6.706, 6.608], [3.955, 5.717, 15.608], [4.372, 2.923, 6.616], [5.309, 5.519, 8.821], [0.573, 5.833, 14.035], [8.513, 0.384, 12.937], [3.956, 1.465, 18.97], [7.989, 5.168, 17.831], [2.658, 2.948, 21.259], [4.408, 4.362, 21.745], [4.31, 5.487, 17.74], [9.778, 2.82, 19.186], [4.408, 9.609, 21.758], [6.162, 5.474, 21.465], [6.168, 7.805, 19.179], [9.656, 2.944, 21.263], [0.908, 4.36, 21.745], [2.671, 8.066, 19.133], [7.944, 6.736, 19.357], [2.657, 0.222, 21.462], [9.621, 7.828, 19.222], [4.406, 8.236, 23.23], [0.706, 0.067, 18.198], [7.904, 2.987, 23.218], [2.697, 0.208, 15.376], [4.466, 9.287, 19.622], [9.658, 1.694, 22.847], [2.657, 8.196, 21.275], [4.404, 2.99, 23.216], [0.909, 9.608, 21.758], [4.443, 0.901, 16.168], [2.112, 3.831, 17.253], [1.066, 1.7, 19.239], [0.876, 5.409, 17.93], [6.583, 1.195, 17.642], [7.91, 4.36, 21.748], [0.907, 5.794, 23.276], [7.946, 9.331, 19.543], [4.408, 0.551, 23.275], [6.155, 2.95, 21.261], [6.155, 8.197, 21.275], [0.854, 4.211, 19.587], [9.292, 1.088, 18.32], [0.908, 0.55, 23.277], [0.91, 2.988, 23.216], [6.201, 6.154, 17.679], [2.658, 6.941, 22.854], [2.522, 6.606, 17.591], [7.913, 5.794, 23.279], [9.658, 0.217, 21.467], [6.16, 0.222, 21.465], [9.942, 3.812, 17.382], [4.594, 3.611, 16.928], [6.262, 9.014, 17.533], [0.861, 9.262, 19.702], [9.659, 5.472, 21.461], [9.656, 8.194, 21.274], [4.408, 5.795, 23.274], [7.92, 10.231, 17.681], [7.906, 9.608, 21.76], [6.158, 1.698, 22.846], [8.135, 4.026, 19.432], [2.787, 2.907, 19.137], [0.977, 0.794, 16.4], [3.796, 8.94, 15.431], [2.659, 1.698, 22.844], [9.772, 9.08, 17.568], [2.656, 5.474, 21.46], [9.466, 6.07, 14.113], [2.558, 9.636, 17.728], [5.934, 2.392, 16.195], [7.908, 0.549, 23.28], [9.659, 6.94, 22.854], [0.908, 8.235, 23.23], [6.16, 6.943, 22.856], [4.366, 6.907, 19.253], [7.903, 8.234, 23.232], [8.392, 10.176, 15.544], [4.666, 0.001, 17.998], [5.669, 9.46, 14.312], [4.091, 4.374, 19.472], [7.609, 4.827, 9.847], [9.56, 2.076, 14.701], [7.036, 1.692, 14.608], [9.623, 6.404, 17.408], [9.886, 8.286, 15.392], [1.062, 4.461, 14.704], [3.259, 3.846, 15.362], [0.609, 2.684, 15.841], [3.288, 7.287, 14.718], [8.315, 3.943, 14.327], [1.048, 9.818, 14.213], [0.859, 6.82, 19.392], [2.291, 2.162, 14.865], [8.601, 6.532, 12.079], [7.849, 2.247, 10.652]]}, "run_times": ["melt and quench of 2 cells with the learned potential PET-MAD, 64 runs (162 atoms): 2,606 to 8,072 s each on 4 vCPUs (AMD EPYC, Intel Xeon).", "r²SCAN relaxation, 128 runs (162 atoms): 84 to 991 s each on 16 vCPUs (AMD EPYC, Intel Xeon).", "HSE06 single point, 4 runs (162 atoms): 425 to 813 s each on 16 vCPUs (AMD EPYC, Intel Xeon)."]}